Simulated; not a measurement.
{"formula": "Na2BaPtH8", "space_group": "P-3m1", "property": "electric field gradients and quadrupole couplings", "method": {"name": "r²SCAN", "program": "dft", "known_error": "In our tests on 74 crystals, 83 quadrupole couplings of various elements lay typically 10% from the measured ones, and within 25% four times in five, though small ones can be far off."}, "notes": ["The gradients are for atoms at rest. Vzz is the tensor's principal value of largest size. A coupling is the size of eQVzz/h, for the isotope's tabulated quadrupole moment Q (Stone, IAEA, INDC(NDS)-0833, 2021). A site's number counts its element's sites in the structure's order.", "Spin–orbit coupling is left out, which can move the gradients at and beside Pt. In our tests it moved some heavy elements' by next to nothing, and Bi's in Bi₂Se₃ by over half.", "Our tests had no ²H.", "The remaining notes are on the crystal's structure and ground state.", "The gap in r²SCAN is typically 20 to 30% too narrow, by our tests."], "values": {"sites": {"Na": {"Vzz_1e21_V_per_m2": -0.67, "asymmetry": 0.0, "Vzz_axis": "along c (towards a neighbouring H)", "isotope": "23Na", "quadrupole_coupling_size_MHz": 1.67, "highest_NQR_line_MHz": 0.837}, "Ba": {"Vzz_1e21_V_per_m2": 7.84, "asymmetry": 0.0, "isotope": "137Ba", "quadrupole_coupling_size_MHz": 44.7, "highest_NQR_line_MHz": 22.4}, "Pt": {"Vzz_1e21_V_per_m2": null}, "H1": {"Vzz_1e21_V_per_m2": 0.067, "asymmetry": 0.0, "isotope": "2H", "quadrupole_coupling_size_MHz": 0.0046, "highest_NQR_line_MHz": 0.0035}, "H2": {"Vzz_1e21_V_per_m2": 1.24, "asymmetry": 0.02, "isotope": "2H", "quadrupole_coupling_size_MHz": 0.086, "highest_NQR_line_MHz": 0.065}}}, "structure": {"cell": {"a": 4.943, "c": 7.419}, "sites": [["Na", "2d", "1/3", "2/3", 0.3612], ["Ba", "1a", 0, 0, 0], ["Pt", "1b", 0, 0, 0.5], ["H", "2d", "1/3", "2/3", 0.0689], ["H", "6i", 0.1545, 0.8455, 0.6297]], "relaxed_in": "r²SCAN", "starting_structure": "a calculated one from the Alexandria database"}, "ground_state": {"method": "r²SCAN", "program": "dft", "energy_above_hull_meV_per_atom": 33, "magnetic_order": "none"}, "notes_on_the_results": {"notes": ["In 10²¹ V/m², Vzz comes out as +1.7 (asymmetry 0.00) at Pt. That isn't given as a value, since it's what is left of large parts that cancel, on which our codes have disagreed."]}, "run_times": {"this_property": ["r²SCAN single point with electric field gradients (12 atoms, 288 k-points): 8 s on 4 vCPUs (Intel Xeon)."]}}